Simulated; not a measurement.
{"formula": "SrTaO2N", "space_group": "I4/mcm", "property": "spin–orbit splittings at the band edges", "method": {"name": "r²SCAN with spin–orbit coupling", "program": "dft", "known_error": "In our tests on 11 semiconductors with no atom heavier than tellurium, r²SCAN's split-off energies were typically 5% under the measured ones (in Carrier and Wei, arXiv:cond-mat/0403409), while its gaps are usually too narrow, and its spin splittings have had only one test against measurement (Sakano et al., arXiv:1205.3005)."}, "notes": ["The bands, and so the gap, were made self-consistent with spin–orbit coupling, with no atom moved.", "The crystal has an inversion, which with time reversal keeps every level twofold, so no band's spins are split.", "The remaining notes are on the crystal's structure and ground state.", "A real form can lie above another if it is made at high pressure or temperature. DFT can also misrank two forms, as r²SCAN puts rutile above anatase, and hcp Co above bcc.", "The gap in r²SCAN is typically 20 to 30% too narrow, by our tests."], "caution": "The crystal's structure or ground state is in some doubt; see the notes after the results.", "values": {"r²SCAN_gap_without_the_coupling_eV": 1.2, "r²SCAN_gap_with_the_coupling_eV": 1.11, "valence_top_at": "Γ", "conduction_bottom_at": "Γ", "valence_spin_splitting_meV": 0, "valence_spin_splitting_coefficient_α_eV_Å": 0, "conduction_split_off_energy_eV": 0.35, "conduction_spin_splitting_meV": 0, "conduction_spin_splitting_coefficient_α_eV_Å": 0}, "measured": ["Measured: band gap 2.1 eV (tetragonal perovskite, powder, diffuse reflectance).", "Measured: optical gap 2.1 eV (perovskite, powder, 298 K, diffuse reflectance onset).", "Measured: optical gap 2.2 eV (perovskite, diffuse reflectance)."], "structure": {"cell": {"a": 5.622, "c": 8.19}, "sites": [["Sr", "4b", 0, 0.5, 0.25], ["Ta", "4c", 0, 0, 0], ["O", "8h", 0.2026, 0.7026, 0], ["N", "4a", 0, 0, 0.25]], "relaxed_in": "r²SCAN", "starting_structure": "a calculated one from the Materials Project"}, "ground_state": {"method": "r²SCAN", "program": "dft", "energy_above_hull_meV_per_atom": 48, "magnetic_order": "none"}, "notes_on_the_results": {"notes": ["Without the coupling, the conduction edge at Γ has three levels within 105 meV. With it, the second pair of levels there lies 74 meV higher than the first, and the third 397 meV higher. That fits one threefold level which the crystal field has split, with a split-off energy of 351 meV, though the levels' orbitals weren't examined.", "Without the coupling, the valence edge isn't a threefold level that lies clear of the other bands, so it gets no split-off energy.", "The remaining notes are on the crystal's structure and ground state.", "The crystal lies 48 meV per atom above another structure of this formula, one from the Materials Project in space group Pmc2_1."]}, "run_times": {"this_property": ["r²SCAN+SOC single point with band energies (10 atoms, 75 k-points, with a search for the band edges): 16 s on 16 vCPUs (AMD EPYC)."]}}